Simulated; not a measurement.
{"formula": "KBaEuWO6", "space_group": "F-43m", "property": "relaxed structure and formation energy", "method": {"name": "r²SCAN", "program": "dft", "known_error": "On oxides and halides in our tests, it missed measured formation enthalpies by 0.07 eV per atom and volumes by 1% on average. Its competing phases and elements may have used any of our builds. Put on one zero, their energies agreed within 0.13 meV per atom in nine of ten, but about one magnetic run in fifty ended in another state."}, "notes": ["A learned potential took the relaxation's first steps, and DFT finished it. No distortion of lower symmetry was looked for, except any that an order of spins or orbitals brings, so the crystal may be unstable against one.", "The values with spin–orbit coupling rest on a further run, with no atom moved and the spins started along c. All the others leave it out.", "The hull is built from a list of measured and predicted phases of these elements, in the same method. Most of those were relaxed by a learned potential and then loosely by DFT, which in a few left the potential's cell as it was.", "In our tests the cohesive energies of 22 transition metals missed by 0.4 eV per atom on average, and a compound carries its elements' errors in proportion.", "Our list of phases has no other structure of this formula, so none was compared.", "The relaxed crystal is itself among the listed phases, one from the Materials Project.", "r²SCAN puts Eu's filled 4f levels too high, which narrows the gap of a compound of divalent Eu or closes it, and its volume can be 5% too small. It also binds trivalent Eu too weakly, by about 0.6 eV for each Eu atom beyond its usual error, in our test against measurement.", "Beside the open 4f shell of trivalent Ce, Eu or Yb, the gap in r²SCAN usually opens at the 4f levels, and was 4 to 8 times too narrow in our tests on five oxides.", "r²SCAN can choose the wrong magnetic order, or give one to a crystal that really has none."], "caution": "Some of these results are doubtful; see the notes after them.", "values": {"formation_energy_eV_per_atom": -2.786, "energy_above_hull_meV_per_atom": 10, "cohesive_energy_eV_per_atom": 5.79, "band_gap_eV": 0.5, "gap_is_direct": false, "least_direct_gap_eV": 0.7, "density_g_per_cm3": 6.76, "volume_Å3_per_atom": 14.94, "magnetic_order": "ferromagnetic", "kind_of_order_is_decided_in_this_method": false, "net_moment_μB_per_formula_unit": 6.0, "formation_energy_with_spin_orbit_eV_per_atom": -2.789, "band_gap_with_spin_orbit_eV": 0.45, "dimensions_of_bonding": 3, "is_polar": false, "nearest_neighbours_Å": {"W–O": 1.92, "Eu–O": 2.29, "Ba–O": 2.98, "K–O": 2.98}, "neighbours": {"K": "12 O at 2.98 Å [KO₁₂ cuboctahedron]", "Ba": "12 O at 2.98 Å [BaO₁₂ cuboctahedron]", "Eu": "6 O at 2.29 Å [EuO₆ octahedron]", "W": "6 O at 1.92 Å [WO₆ octahedron]", "O": "1 W at 1.92 Å, 1 Eu at 2.29 Å, 2 Ba at 2.98 Å and 2 K at 2.98 Å"}, "shortest_distances_of_other_pairs_Å": {"K–Eu": 3.65, "K–W": 3.65, "Ba–Eu": 3.65, "Ba–W": 3.65}, "lowest_mixture_of_other_formulas": [{"formula": "Ba6Eu2W3O18", "space_group": "R-3m", "share_of_atoms": 0.483, "formation_energy_eV_per_atom": -2.986, "structure_is_by_analogy": true}, {"formula": "K2WO4", "space_group": "C2/m", "share_of_atoms": 0.35, "formation_energy_eV_per_atom": -2.372, "structure_is_from": "the Materials Project"}, {"formula": "Eu2O3", "space_group": "Ia-3", "share_of_atoms": 0.167, "formation_energy_eV_per_atom": -3.137}], "energy_above_that_mixture_meV_per_atom": 10}, "structure": {"cell": {"a": 8.423}, "sites": [["K", "4a", 0, 0, 0], ["Ba", "4b", 0.5, 0.5, 0.5], ["Eu", "4c", 0.25, 0.25, 0.25], ["W", "4d", 0.75, 0.75, 0.75], ["O", "24g", 0.5215, 0.25, 0.25]], "relaxed_in": "r²SCAN", "before_relaxation": {"source": "a calculated one from the Materials Project", "space_group": "F-43m", "cell": {"a": 8.54}, "sites": [["K", "4a", 0, 0, 0], ["Ba", "4b", 0.5, 0.5, 0.5], ["Eu", "4c", 0.25, 0.25, 0.25], ["W", "4d", 0.75, 0.75, 0.75], ["O", "24g", 0.5213, 0.25, 0.25]]}}, "notes_on_the_results": {"notes": ["Through its 12 O, Ba shares faces with 4 Eu and 4 W, and corners with 12 Ba. Through its 6 O, Eu shares faces with 4 Ba, and corners with 6 W. Through its 6 O, W shares faces with 4 Ba, and corners with 6 Eu. That count leaves out K.", "The formation energy is relative to bcc K, bcc Ba, distorted bcc Eu (antiferromagnetic in r²SCAN), bcc W and O₂ molecules.", "Its Eu has a moment of about 6 μB, which marks it as trivalent, or nearly so. The real trivalent ion has no moment in its ground state, since its orbital moment, which is left out here, cancels its spin. r²SCAN also puts its one empty majority-spin 4f level at or just above the Fermi level, which closes any real gap or makes it far too narrow.", "The magnetic order is undecided, since the lowest states are too close to rank with confidence.", "A distortion to a lower symmetry strains the crystal by up to 0.5% and shifts atoms by up to 0.01 Å, which is averaged out in the structure that is given.", "The band gap is indirect, from Γ to L. Both edges of the gap belong to the majority spin. The least direct gap within one spin lies at L."]}, "run_times": {"relaxation_and_ground_state": ["The learned potential PET-OMat, first guess at the structure, which DFT may not use (10 atoms): 7 s on 4 vCPUs (Intel Xeon).", "r²SCAN single point, 8 runs (spin-polarised): from 23 s (10 atoms, 4×4×4 k-mesh) to 80 s (10 atoms, 9×9×9 k-mesh) on 4 vCPUs (Intel Xeon), summing to 5.8 min.", "r²SCAN single point, 2 runs (20 atoms, spin-polarised): 14 s (108 k-points, light settings) and 40 s (150 k-points) on 16 vCPUs (Intel Xeon).", "r²SCAN relaxation, 2 runs (spin-polarised): 41 s (10 atoms, 7×7×7 k-mesh, 4 steps) and 2.3 min (20 atoms, 64 k-points, 7 steps) on 16 vCPUs (Intel Xeon).", "r²SCAN single point, 5 runs (spin-polarised): from 20 s (10 atoms, 5×5×5 k-mesh, light settings) to 56 s (10 atoms, 7×7×7 k-mesh) on 4 vCPUs (Intel Xeon), summing to 2.8 min.", "r²SCAN single point, 3 runs (20 atoms, spin-polarised): from 15 s (64 k-points, light settings) to 43 s (140 k-points) on 16 vCPUs (Intel Xeon), summing to 83 s.", "r²SCAN relaxation (10 atoms, 5×5×5 k-mesh, spin-polarised, 8 steps): 16 s on 16 vCPUs (Intel Xeon).", "r²SCAN single point with band energies, 2 runs (10 atoms, 7×7×7 k-mesh, spin-polarised): 48 s (bands at 29 k-points) and 55 s (bands at 103 k-points) on 16 vCPUs (Intel Xeon).", "r²SCAN single point with band energies, 2 runs (10 atoms, spin-polarised): 30 s (108 k-points, bands at 14 k-points) and 51 s (7×7×7 k-mesh, bands at 7 k-points) on 4 vCPUs (Intel Xeon).", "r²SCAN+SOC single point with band energies (10 atoms, 108 k-points, bands at 14 k-points): 30 s on 16 vCPUs (Intel Xeon).", "Together these used 2.7 vCPU-hours."]}}